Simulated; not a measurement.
{"material": "amorphous Ta₅₄Lu₃₅Al₁₁ oxide", "family": "amorphous high-κ oxides", "design": {"base": "Ta", "second": "Lu", "second_percent": 35, "third": "Al", "third_percent": 11, "fourth": null, "fourth_percent": 0, "nitrogen": 0}, "nominal_atomic_percent": {"Al": 3.62, "Lu": 11.51, "O": 67.11, "Ta": 17.76}, "method": "One cell of this glass, which learned potentials quenched from the melt and DFT then relaxed. One cell's values scatter about the glass's. Springs kept the hot anions from pairing. So fast a quench leaves more disorder than a real glass has, and the composition may really crystallise or unmix. VASP then calculated the cells in r²SCAN+rVV10 at one k-point, without spin. A learned potential proposes how the ions follow a strain or a field, and directions in which it slides are pinned. That can leave one cell's modulus a fifth too high. The moduli are Voigt's averages, an upper bound. Neighbours are counted within 1.32 times the cation's usual distance to its three nearest anions, and their means are over the cations. The mean bond length averages each kind of bond's median. The formation energy is from the elements' crystals and molecules, with no correction. The electrons' responses are plain r²SCAN's. The spectrum is of independent electrons on a finer mesh, with the empty bands raised by HSE06's shift. Tauc's line is fitted where α is 30,000 to 200,000 per cm, and no gap is given where it ends well below the cells' lowest transitions. The index is at 633 nm, from ε∞ in a finite field, with that spectrum's dispersion.", "check_against_measurements": {"summary": "Against measurements on dense films and bulk glasses of oxides and oxynitrides, this method's mean error, and its root-mean-square error in a change, were: density 1% low and 5% (45 cases); Young's modulus 18% low and 21% (29 cases); index 1% high and 3% (34 cases); dielectric constant κ 3% low and 37% (76 cases); Tauc gap 13% low and 23% (31 cases, and 1 with no value). Over amorphous materials of all sorts, they were 1% high and 2% for 50 bond lengths, and 1% high and 13% for 53 coordination numbers. No formation energy or thermal conductivity was compared.", "properties": {"density": {"bar": "met", "least_change_taken_as_resolved": "12%"}, "Young's modulus": {"bar": "missed, with an error in a change of 21% (23% among films), against a bar of 11% and 64% for predicting no change", "least_change_taken_as_resolved": "26%"}, "refractive index": {"bar": "missed, with an error in a change of 4.1% among films, against a bar of 3.5% and 19% for predicting no change", "least_change_taken_as_resolved": "7%"}, "dielectric constant κ": {"bar": "missed, with an error in a change of 37% (45% among films), against a bar of 15% and 90% for predicting no change", "least_change_taken_as_resolved": "57%"}, "Tauc gap": {"bar": "missed, with an error in a change of 23%, against a bar of 9% and 39% for predicting no change", "least_change_taken_as_resolved": "26%"}, "mean bond length": {"bar": "missed, with an error in a change of 2.7% among films, against a bar of 2% and 22% for predicting no change", "least_change_taken_as_resolved": "4%"}, "mean coordination number": {"bar": "missed, with an error in a change of 13% (15% among films), against a bar of 10% and 69% for predicting no change", "least_change_taken_as_resolved": "17%"}}}, "atoms_in_the_cell": {"Al": 4, "Lu": 12, "O": 69, "Ta": 18}, "density_g_per_cm3": 8.276, "youngs_modulus_gpa": 111.969, "mean_coordination": 6.088, "mean_bond_length_angstrom": 2.075, "formation_energy_ev_per_atom": -3.31, "bulk_modulus_gpa": 103.959, "shear_modulus_gpa": 42.397, "failures": [], "structure_from_the_learned_potential": {"cubic_cell_side_angstrom": 11.134, "positions_angstrom": {"Al": [[0.942, 2.758, 4.502], [2.993, 4.904, 3.903], [4.583, 9.292, 6.396], [8.873, 3.889, 10.274]], "Lu": [[8.783, 4.31, 6.68], [11.021, 5.634, 9.178], [5.749, 10.064, 0.91], [3.151, 8.471, 3.468], [0.653, 2.937, 0.955], [7.789, 5.151, 3.787], [7.683, 8.399, 3.296], [0.107, 6.325, 4.179], [9.614, 8.966, 9.846], [6.759, 6.263, 0.901], [3.559, 10.879, 8.677], [6.231, 2.126, 9.394]], "O": [[2.104, 7.97, 1.329], [2.441, 4.331, 0.313], [6.501, 6.896, 4.265], [5.491, 1.602, 2.502], [7.287, 4.648, 10.608], [10.051, 8.31, 3.493], [8.314, 6.551, 2.321], [11.017, 4.233, 7.312], [9.865, 7.023, 10.766], [6.211, 8.158, 1.587], [10.473, 4.081, 10.904], [6.55, 0.812, 0.042], [3.06, 6.298, 2.794], [9.539, 6.24, 5.5], [1.592, 0.703, 7.965], [8.298, 2.248, 10.13], [4.656, 1.686, 5.061], [8.425, 10.106, 0.124], [10.325, 1.045, 10.958], [6.021, 10.42, 5.597], [8.063, 8.817, 5.59], [0.061, 9.249, 0.453], [4.023, 5.247, 5.238], [1.485, 2.403, 9.854], [5.012, 9.66, 9.986], [3.652, 3.653, 2.905], [4.751, 5.351, 1.021], [3.979, 1.909, 8.93], [8.674, 1.581, 2.053], [5.943, 8.911, 7.531], [6.697, 10.374, 2.904], [1.37, 10.004, 2.892], [8.38, 9.054, 8.135], [1.427, 0.838, 0.776], [7.803, 6.426, 7.382], [2.017, 10.369, 10.124], [0.116, 6.012, 2.127], [8.958, 0.207, 6.745], [3.653, 10.782, 6.618], [10.547, 9.331, 6.194], [9.033, 3.586, 4.603], [1.332, 4.526, 4.359], [3.669, 10.029, 1.398], [3.551, 8.644, 7.967], [7.038, 3.649, 7.969], [4.624, 2.726, 0.125], [8.995, 4.921, 8.846], [2.017, 2.548, 6.128], [6.503, 0.416, 8.166], [10.679, 1.768, 8.218], [1.35, 8.004, 4.54], [4.362, 7.978, 5.27], [1.278, 6.425, 10.714], [2.186, 4.354, 8.554], [3.903, 10.553, 3.995], [10.439, 7.411, 8.139], [10.933, 2.669, 2.966], [4.971, 4.432, 9.332], [2.072, 1.651, 3.725], [7.577, 1.399, 4.526], [9.987, 11.048, 3.9], [5.282, 6.348, 7.71], [10.76, 10.429, 8.732], [3.85, 7.122, 10.472], [10.742, 1.846, 5.489], [1.165, 10.901, 5.531], [6.731, 4.815, 5.646], [6.688, 4.228, 2.274], [6.554, 7.044, 9.884]], "Ta": [[6.81, 5.377, 8.791], [0.05, 9.574, 4.294], [8.425, 0.84, 0.354], [10.881, 0.149, 6.875], [3.055, 6.173, 0.774], [9.419, 1.792, 3.886], [1.131, 2.897, 7.743], [5.099, 3.317, 1.849], [3.453, 3.509, 9.81], [0.651, 0.624, 9.802], [4.912, 8.012, 9.099], [1.866, 10.144, 1.028], [9.121, 7.725, 6.765], [5.468, 6.231, 5.747], [5.979, 0.564, 4.088], [3.04, 0.725, 5.027], [0.164, 7.303, 0.811], [7.342, 10.32, 7.053]]}}, "structure_relaxed_by_dft": {"cubic_cell_side_angstrom": 10.964, "positions_angstrom": {"Al": [[1.151, 2.702, 4.499], [3.161, 4.853, 3.694], [4.315, 8.938, 6.188], [8.522, 3.718, 10.496]], "Lu": [[8.765, 3.877, 6.717], [10.675, 5.524, 9.471], [5.237, 9.788, 0.678], [3.428, 8.355, 3.159], [0.771, 2.963, 1.061], [8.384, 5.311, 3.652], [6.832, 8.693, 3.7], [0.582, 6.253, 4.296], [9.342, 8.861, 9.837], [6.748, 6.668, 0.875], [3.258, 10.618, 8.45], [6.051, 1.974, 9.274]], "O": [[2.741, 8.226, 0.95], [2.375, 4.268, 0.212], [6.873, 6.667, 4.334], [6.12, 2.215, 2.343], [6.921, 4.556, 10.678], [10.603, 8.076, 3.26], [8.32, 7.365, 2.287], [10.843, 4.252, 7.457], [9.12, 6.817, 10.847], [5.447, 8.105, 2.025], [10.152, 3.899, 0.08], [6.142, 0.552, 10.9], [2.601, 6.249, 2.698], [9.727, 6.219, 5.452], [1.371, 0.715, 7.769], [7.954, 2.096, 10.509], [4.799, 1.882, 4.885], [7.675, 9.441, 0.232], [9.497, 0.086, 10.453], [6.36, 10.4, 5.128], [8.044, 8.599, 5.574], [10.885, 8.835, 0.712], [4.253, 5.342, 4.91], [1.313, 2.372, 9.664], [4.524, 9.218, 9.691], [3.93, 3.733, 2.665], [4.613, 5.643, 0.925], [3.82, 1.669, 8.948], [8.894, 1.286, 2.076], [5.709, 8.695, 7.265], [6.752, 10.604, 2.377], [1.63, 9.864, 2.811], [8.172, 8.838, 8.043], [0.705, 0.801, 0.652], [7.723, 6.094, 7.17], [1.609, 10.208, 9.855], [10.382, 5.604, 2.586], [8.751, 0.201, 6.638], [3.802, 10.603, 6.378], [10.542, 9.025, 6.091], [9.218, 3.544, 4.567], [1.61, 4.403, 4.369], [3.382, 10.795, 0.925], [3.249, 8.281, 7.472], [6.961, 3.431, 7.887], [4.697, 2.807, 0.105], [8.707, 4.726, 9.014], [2.258, 2.42, 6.022], [6.272, 0.318, 7.982], [10.274, 1.78, 8.188], [1.833, 8.028, 4.732], [4.791, 8.102, 4.767], [0.794, 6.33, 0.361], [2.35, 4.112, 8.195], [4.208, 10.656, 3.631], [10.208, 7.259, 8.319], [0.029, 2.612, 3.034], [4.909, 4.231, 9.073], [2.251, 1.695, 3.535], [7.655, 1.547, 4.494], [10.094, 10.899, 4.306], [5.242, 6.071, 7.485], [10.537, 10.147, 8.383], [3.278, 6.634, 9.758], [10.82, 1.976, 5.7], [1.418, 10.773, 5.411], [6.924, 4.33, 5.362], [6.916, 4.862, 2.173], [6.207, 6.912, 9.681]], "Ta": [[6.669, 5.157, 8.752], [0.512, 9.397, 4.341], [7.897, 0.391, 0.641], [10.642, 0.072, 6.654], [2.749, 6.301, 0.616], [9.459, 1.734, 3.847], [1.094, 2.787, 7.548], [5.388, 3.812, 1.546], [3.345, 3.378, 9.668], [0.192, 0.653, 9.592], [4.562, 7.605, 8.693], [1.705, 10.071, 0.871], [9.1, 7.53, 6.755], [5.875, 5.796, 5.63], [6.049, 0.935, 3.771], [3.225, 0.812, 4.854], [10.127, 7.198, 1.494], [7.152, 10.081, 6.886]]}}, "run_times": ["melt and quench on the learned potential PET-MAD-S 1.6 (with VASP's single points, to correct its pressure), 6 runs (98 to 103 atoms): 8,822 to 11,092 s each on 4 vCPUs (AMD EPYC, Intel Xeon).", "r²SCAN+rVV10 relaxation in VASP, 6 runs (98 to 103 atoms): 1,680 to 8,669 s each on 16 vCPUs (AMD EPYC).", "r²SCAN response to a field in VASP, 4 runs (98 to 103 atoms): 2,398 to 3,427 s each on 16 vCPUs (AMD EPYC).", "r²SCAN+rVV10 force constants in VASP, 4 runs (98 to 103 atoms): 662 to 852 s each on 16 vCPUs (AMD EPYC, Intel Xeon).", "r²SCAN+rVV10 elastic constants in VASP, 6 runs (98 to 103 atoms): 1,209 to 1,712 s each on 16 vCPUs (AMD EPYC, Intel Xeon).", "HSE06 levels in VASP, 4 runs (98 to 103 atoms): 411 to 1,072 s each on 16 vCPUs (AMD EPYC).", "r²SCAN optical spectrum in VASP, 4 runs (98 to 103 atoms): 854 to 1,341 s each on 16 vCPUs (AMD EPYC)."]}